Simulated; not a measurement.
{"formula": "Ag2NiCr3Se8", "space_group": "R-3m", "property": "surface energy and work function", "of": {"face": "(0 1 -1 2)", "terminations": ["2 Se, with NiCr at 0.13 Å beneath it as cut", "Ag, with 2 Se at 1.14 Å beneath it as cut"]}, "method": {"name": "r²SCAN on a slab", "program": "dft", "known_error": "In our r²SCAN tests on four faces of Fe and Ni, work functions were 0.25 to 1.0 eV too low, and Fe's mean surface energy matched measurement; other magnets' are untested."}, "notes": ["The slab was started in the crystal's magnetic order, and no other was tried at the face.", "The surface stress is rough: in our test on one face of a metal, it went from 0.8 to 1.9 N/m with the mesh and the thickness.", "The moments are sizes, for each element's outermost atoms, however deep those lie. Each is within a sphere whose radius is about 0.4 of its atom's shortest bond, so a change in that bond at the face changes the value by that alone.", "The cut breaks 5.3 Cr–Se (2.51 to 2.53 Å), 3.6 Ag–Se (2.56 Å) and 1.8 Ni–Se (2.46 Å) bonds per nm², for the two new faces together.", "The slab's two sides differ, so its energy and stress are their means, and any pair of numbers is in the order of the terminations.", "The slab is bare and stoichiometric. A learned potential (PET-OMat) chose its cut and starting positions, from which r²SCAN relaxed it, with its middle held. A reconstruction may have been missed, and no other thickness was tried.", "The remaining notes are on the crystal's structure and ground state.", "Without a U, r²SCAN can turn an insulating sulfide or selenide with moments into a metal, as r²SCAN did GaV₄S₈ in our tests, though most such metals had no gap in HSE06 either.", "r²SCAN can give a metal moments that are too large, or that the real one lacks, and can choose the wrong order."], "caution": "The crystal's structure or ground state is in some doubt; see the notes after the results.", "values": {"mean_surface_energy_J_per_m2": 0.6, "work_function_eV": [5.68, 4.91], "mean_tensile_surface_stress_averaged_over_directions_N_per_m": 0.6, "outer_atoms_move_out_from_slab_middle_A": [{"Se": 0.1}, {"Ag": -0.36}], "moment_within_spheres_of_topmost_atoms_μB": [{"Ni": 0.56, "Cr": 2.75}, {"Ni": 0.63, "Cr": 2.76}], "their_moment_within_spheres_in_the_crystal_μB": [{"Ni": 0.42, "Cr": 2.86}, {"Ni": 0.42, "Cr": 2.86}]}, "structure": {"cell": {"a": 7.458, "c": 18.546}, "sites": [["Ag", "6c", 0, 0, 0.3737], ["Ni", "3a", 0, 0, 0], ["Cr", "9d", 0.5, 0, 0.5], ["Se", "6c", 0, 0, 0.2365], ["Se", "18h", 0.1456, 0.8544, 0.0853]], "relaxed_in": "r²SCAN", "starting_structure": "a calculated one, made by putting other elements into a structure from the Materials Project or the Crystallography Open Database and relaxing it with the learned potential PET-OMat", "slab": {"atoms": 28, "thickness_A": 10.6, "surface_cell": {"a": 7.46, "b": 7.53, "gamma": 90.0}}}, "ground_state": {"method": "r²SCAN", "program": "dft", "energy_above_hull_meV_per_atom": 15, "magnetic_order": "ferromagnetic", "kind_of_order_is_decided_in_this_method": false}, "notes_on_the_results": {"notes": ["Another cut of this face gives 0.56 J/m², as the mean of its two sides.", "The remaining notes are on the crystal's structure and ground state.", "The magnetic order is undecided, since the lowest states are too close to rank with confidence."]}, "run_times": {"this_property": ["The learned potential PET-OMat, first guess at the structure, which DFT may not use (14 atoms): 12 s on 4 vCPUs (AMD EPYC).", "The learned potential PET-OMat, screening and relaxations of candidate slabs, 3 runs (at most 96 atoms): from 99 s (1 face) to 5.5 min (13 faces) on 16 vCPUs, summing to 9.2 min.", "r²SCAN relaxation in a fixed cell, 7 runs (spin-polarised, cell with vacuum): from 63 s (28 atoms, 25 k-points, 5 steps) to 10 min (56 atoms, 15 k-points, 10 steps) on 16 vCPUs (AMD EPYC), summing to 29 min.", "r²SCAN single point, 12 runs (spin-polarised): from 73 s (14 atoms, 704 k-points) to 10 min (56 atoms, 40 k-points, cell with vacuum) on 16 vCPUs, summing to 46 min.", "Together these used 22 vCPU-hours.", "These runs were for 7 cuts of its faces together."]}}